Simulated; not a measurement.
{"formula": "YScRh", "space_group": "P2_1/m", "property": "orbital make-up of the electronic states", "method": {"name": "r²SCAN, with Löwdin's projections of the states", "program": "our DFT code", "known_error": "In our tests on 61 crystals, our DFT code and VASP agreed within 0.05 eV on a centre and 1 point on a share nine times in ten, but another choice of orbitals often changes a share by 10 to 60% of itself, and typically moves a centre by 0.1 eV, or by 0.3 for an early metal's d and 0.7 for a metal's p."}, "notes": ["Our DFT code projects the states on free atoms' orbitals, made orthogonal by Löwdin's method, and our own script averages over energy, so counts and shares are approximate.", "A shell's centre is the mean energy of the middle 80% of its filled states, over all its element's atoms, and its marks are the means around their 10% and 90% points. Its count includes its share of the bonds, so a formally empty shell has one too.", "Energies are from the Fermi level, and states are counted down to −12 eV, or −17 for Y 4d and Sc 3d. A shell may have gaps between its marks, so its centre is a mean and needn't be a level. Weight in a distant band can pull a mark far out, and the centre too.", "Densities of states are of both spins, and are converged to about 5%, except beside narrow peaks and in dips. Those at the Fermi level are averaged over about 0.1 eV, so beside a steep edge they take in its tail.", "The rest of the states lies in shells that aren't named, such as most elements' outer s, or in no orbital, as between the atoms. Most metals' empty p shells aren't projected on, so their neighbours' counts and shares take in part of that weight.", "The d shells of Y and Sc are wide enough to take in part of the neighbours' states, so their weight in the filled states and at the Fermi level can be too high."], "caution": "The crystal's structure or ground state is in some doubt; see the notes after the results.", "structure": {"cell": {"a": 4.691, "b": 4.095, "c": 7.062, "beta": 91.32}, "sites": [["Y", "2e", 0.2371, 0.25, 0.368], ["Sc", "2e", 0.75, 0.25, 0.0067], ["Rh", "2e", 0.2077, 0.25, 0.7676]], "relaxed_in": "r²SCAN", "starting_structure": "a calculated one from the Alexandria database"}, "values": {"filled_shells": {"Y 4d": {"electrons_per_atom": 2.0, "centre_eV": -1.79, "lower_mark_eV": -3.3, "upper_mark_eV": -0.1}, "Sc 3d": {"electrons_per_atom": 1.8, "centre_eV": -1.98, "lower_mark_eV": -3.3, "upper_mark_eV": -0.2}, "Rh 4d": {"electrons_per_atom": 8.4, "centre_eV": -2.68, "lower_mark_eV": -3.3, "upper_mark_eV": -2.0}}, "states_at_the_fermi_level_per_eV_per_atom": 1.05, "mean_states_per_eV_per_atom_in_ranges_from_the_fermi_level": {"−1.5 to 0 eV": 0.61, "−0.3 to 0 eV": 1.02, "0 to 0.3 eV": 1.06, "0 to 1.5 eV": 1.01}, "shares_at_the_fermi_level_percent": {"Y 4d": 40, "Sc 3d": 28, "Rh 4d": 10, "the rest": 22}, "states_at_the_fermi_level_per_eV_per_atom_of_its_element": {"Y 4d": 1.26, "Sc 3d": 0.89, "Rh 4d": 0.3}}, "ground_state": {"method": "r²SCAN", "program": "our DFT code", "energy_above_hull_meV_per_atom": 74, "magnetic_order": "none"}, "notes_on_the_results": {"notes": ["Within 1.5 eV of the Fermi level the density of states, per eV and atom and averaged over about 0.1 eV, is highest (1.73) at +1.45 eV. Within 1.5 eV of the Fermi level it is lowest (0.29) at −0.60 eV.", "The remaining notes are on the crystal's structure and ground state.", "The crystal lies 74 meV per atom above another structure of this formula, one built by analogy with a form of TbRhSb, in space group Pnma."]}, "run_times": {"this_property": ["Our DFT code, r²SCAN single point with density of states (6 atoms, 360 k-points, 2,240-point k-mesh for the density of states): 35 s on 16 vCPUs (Intel Xeon)."]}}